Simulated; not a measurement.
{"material": "amorphous Si₆₁B₃₉ oxynitride with 59% N", "family": "silicate glasses and oxynitrides", "design": {"base": "Si", "second": "B", "second_percent": 39, "third": null, "third_percent": 0, "fourth": null, "fourth_percent": 0, "nitrogen": 59}, "nominal_atomic_percent": {"B": 16.29, "N": 34.35, "O": 23.87, "Si": 25.48}, "method": "The learned potential PET-MAD-S 1.6 cooled 6 melts of about 99 atoms (starting temperature 3800 to 4100 K) at 100 to 110 K/ps, with its pressure corrected to DFT's, to 45% of their starting temperature, and then to 300 K in a few ps. r²SCAN+rVV10 then relaxed each glass's atoms and volume at 0 K. Springs kept the hot anions from pairing. So fast a quench leaves more disorder than a real glass has, and the composition may really crystallise or unmix. VASP then calculated the cells in r²SCAN+rVV10 at one k-point, without spin. A cell counts as relaxed if no force is over 0.15 eV/Å. A learned potential proposes how the ions follow a strain or a field, and directions in which it slides are pinned. That can leave one cell's modulus a fifth too high. The moduli are Voigt's averages, an upper bound. Neighbours are counted within 1.32 times the cation's usual distance to its three nearest anions, and their means are over the cations. The mean bond length averages each kind of bond's median. The formation energy is from the elements' crystals and molecules, whose runs had their own cutoff and k-meshes, with no correction. The electrons' responses are plain r²SCAN's. The spectrum is of independent electrons on a finer mesh, with the empty bands raised by HSE06's shift. Tauc's line is fitted where α is 30,000 to 200,000 per cm, and no gap is given where it ends well below the cells' lowest transitions. The index is at 633 nm, from ε∞ in a finite field, with that spectrum's dispersion.", "check_against_measurements": {"summary": "Against measurements on dense films and bulk glasses of oxides and oxynitrides, this method's mean error, and its root-mean-square error in a change, were: density 1% low and 5% (45 cases); Young's modulus 18% low and 21% (29 cases); index 1% high and 3% (34 cases); dielectric constant κ 3% low and 37% (76 cases); Tauc gap 13% low and 23% (31 cases, and 1 with no value). Over amorphous materials of all sorts, they were 1% high and 2% for 50 bond lengths, and 1% high and 13% for 53 coordination numbers. No formation energy or thermal conductivity was compared.", "properties": {"density": {"bar": "met", "least_change_taken_as_resolved": "12%"}, "Young's modulus": {"bar": "missed, with an error in a change of 21% (23% among films), against a bar of 11% and 64% for predicting no change", "least_change_taken_as_resolved": "26%"}, "refractive index": {"bar": "missed, with an error in a change of 4.1% among films, against a bar of 3.5% and 19% for predicting no change", "least_change_taken_as_resolved": "7%"}, "dielectric constant κ": {"bar": "missed, with an error in a change of 37% (45% among films), against a bar of 15% and 90% for predicting no change", "least_change_taken_as_resolved": "57%"}, "Tauc gap": {"bar": "missed, with an error in a change of 23%, against a bar of 9% and 39% for predicting no change", "least_change_taken_as_resolved": "26%"}, "mean bond length": {"bar": "missed, with an error in a change of 2.7% among films, against a bar of 2% and 22% for predicting no change", "least_change_taken_as_resolved": "4%"}, "mean coordination number": {"bar": "missed, with an error in a change of 13% (15% among films), against a bar of 10% and 69% for predicting no change", "least_change_taken_as_resolved": "17%"}}}, "caution": "Some of these results are doubtful; see the notes after them.", "density_g_per_cm3": {"mean": 2.419, "standard_error": 0.019, "cells": 6}, "youngs_modulus_gpa": {"mean": 129.451, "standard_error": 5.169, "cells": 6}, "refractive_index": {"mean": 1.749, "standard_error": 0.005, "cells": 4}, "static_dielectric_constant": {"mean": 5.503, "standard_error": 0.164, "cells": 4}, "tauc_gap_ev": {"mean": 4.746, "standard_error": 0.196, "cells": 4}, "mean_coordination": {"mean": 3.578, "standard_error": 0.022, "cells": 6}, "mean_bond_length_angstrom": {"mean": 1.614, "standard_error": 0.002, "cells": 6}, "formation_energy_ev_per_atom": {"mean": -1.627, "standard_error": 0.013, "cells": 6}, "reuss_lower_bound_on_youngs_modulus_gpa": 121.125, "neighbours": {"B": {"N": {"number": 2.216, "median_distance_angstrom": 1.458}, "O": {"number": 0.711, "median_distance_angstrom": 1.377}}, "N": {"B": {"number": 1.049, "median_distance_angstrom": 1.458}, "Si": {"number": 1.888, "median_distance_angstrom": 1.733}}, "O": {"B": {"number": 0.486, "median_distance_angstrom": 1.377}, "Si": {"number": 1.549, "median_distance_angstrom": 1.632}}, "Si": {"N": {"number": 2.546, "median_distance_angstrom": 1.733}, "O": {"number": 1.447, "median_distance_angstrom": 1.632}}}, "spectrum": {"note": "Near and below the gap it includes the defect states that so fast a quench leaves.", "photon_energy_ev": [3.7, 4.2, 4.7, 5.2, 5.7, 6.2, 6.7, 7.2, 7.7], "epsilon_2": [0.011, 0.014, 0.064, 0.152, 0.251, 0.546, 0.955, 1.34, 1.705]}, "notes_on_the_results": {"known_limit": "Over the 6 cells of amorphous Si₆₁B₃₉ oxynitride with 59% N, 11 of the 97 B atoms have only two neighbours. The learned potential's fast quench often leaves such atoms, so boron's coordination here, and the properties that depend on it, needn't be a real glass's.", "remarks": ["HSE06's highest filled and lowest empty levels at Γ, which may be a defect's, lie 4.44, 3.53, 3.63, 3.09 eV apart in the cells. It puts the six levels on each side of the gap 0.92 eV further apart, on average, than r²SCAN does.", "Tauc's line is fitted to the cells' mean r²SCAN spectrum of independent electrons, raised by that much, where α is 30,000 to 200,000 cm⁻¹. α first reaches 10,000 cm⁻¹ at 4.90 eV and 100,000 cm⁻¹ at 6.40 eV.", "The cells' own indices are 1.762, 1.738, 1.746, 1.750, and those cells' mean density is 2.412 g/cm³."]}, "run_times": ["melt and quench on the learned potential PET-MAD-S 1.6 (with VASP's single points, to correct its pressure), 6 runs (96 to 103 atoms): 5,355 to 15,683 s each on 4 vCPUs (AMD EPYC).", "r²SCAN+rVV10 relaxation in VASP, 6 runs (96 to 103 atoms): 168 to 594 s each on 16 vCPUs (AMD EPYC, Intel Xeon).", "r²SCAN response to a field in VASP, 4 runs (98 to 103 atoms): 678 to 1,268 s each on 16 vCPUs (AMD EPYC, Intel Xeon).", "r²SCAN+rVV10 force constants in VASP, 4 runs (98 to 103 atoms): 332 to 756 s each on 16 vCPUs (AMD EPYC).", "r²SCAN+rVV10 elastic constants in VASP, 6 runs (96 to 103 atoms): 500 to 853 s each on 16 vCPUs (AMD EPYC, Intel Xeon).", "HSE06 levels in VASP, 4 runs (98 to 103 atoms): 99 to 153 s each on 16 vCPUs (AMD EPYC, Intel Xeon).", "r²SCAN optical spectrum in VASP, 4 runs (98 to 103 atoms): 280 to 573 s each on 16 vCPUs (AMD EPYC, Intel Xeon).", "r²SCAN response to a field in VASP (again, by damped steps, as the Born charges had missed their sum rule), 3 runs (98 to 103 atoms): 863 to 2,344 s each on 16 vCPUs (AMD EPYC, Intel Xeon)."]}